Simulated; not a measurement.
{"formula": "CdVI4", "space_group": "C2/m", "property": "band gap", "method": {"name": "HSE06, without phonons or spin–orbit coupling, but for the values that name the coupling", "program": "dft", "known_error": "In our tests on 44 magnetic insulators of 3d metals, HSE06 missed the measured gap, mostly an edge of absorption, by 0.7 eV on average, and was usually too wide."}, "notes": ["Whether the gap is direct is judged in the zone of the magnetic cell, which is twice as large as the crystal's primitive cell and folds its bands.", "Excitations within a partly filled d shell can absorb light far below this gap.", "That is with the moments along c, and is only an estimate, since a magnet's band edges may be other states in the two methods.", "The remaining notes are on the crystal's structure and ground state.", "r²SCAN+U+rVV10 can choose the wrong magnetic order, or give one to a crystal that really has none."], "structure": {"cell": {"a": 15.448, "b": 4.169, "c": 7.261, "beta": 118.2}, "sites": [["Cd", "2a", 0, 0, 0], ["V", "2d", 0, 0.5, 0.5], ["I", "4i", 0.1204, 0, 0.4648], ["I", "4i", 0.3768, 0, 0.0551]], "relaxed_in": "r²SCAN+U+rVV10 (U = 1 eV on V)", "starting_structure": "a calculated one from the Alexandria database"}, "values": {"band_gap_eV": 2.73, "gap_type": "indirect", "least_direct_gap_eV": 3.01, "band_gap_with_spin_orbit_eV": 2.68, "sizes_of_the_largest_moments_within_atomic_spheres_μB": {"V": 2.7}}, "ground_state": {"method": "r²SCAN+U+rVV10", "program": "dft", "energy_above_hull_meV_per_atom": 2, "band_gap_eV": 2.13, "band_gap_with_spin_orbit_eV": 2.09, "magnetic_order": "antiferromagnetic"}, "notes_on_the_results": {"notes": ["The gap with spin–orbit coupling is HSE06's, less the 0.05 eV that the coupling takes from the gap in r²SCAN+U+rVV10 on this structure."]}, "run_times": {"this_property": ["HSE06 single point with band energies (12 atoms, 25 k-points, bands at 7 k-points, spin-polarised): 50 s on 16 vCPUs (Intel Xeon)."]}}